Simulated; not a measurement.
{"material": "amorphous SiO₂/largely crystalline HfO₂ with an oxide layer of Li, at 3.6×10¹⁴ cations/cm²", "family": "thinner and thicker dipole layers between amorphous silica and largely crystalline hafnia", "design": {"dopant": "Li", "codopant": null, "share": 50, "cations": 4}, "added_cations_1e14_per_cm2": {"Li": 3.63}, "method": "Learned potentials made this structure. NEP89 quenched the two films, and PET-MAD relaxed them, and then, with every mass set to 25 u, melted the middle of the stack at 5000 K, held it at 3200 K for 4.5 ps, cooled it to 1400 K in 9 ps and then to 100 K, and relaxed it. r²SCAN at 500 eV (PAW, Γ point, dipole correction) then relaxed it for up to 12 steps, towards 0.12 eV/Å. Atoms tagged 0 stayed where the potentials put them, and those tagged 2 moved as one body. The undoped stacks' and crystalline oxides' values were calculated beforehand in the DFT code, with the same PAW files. A threshold shift is the vacuum step of a blank, which is the same stack with a layer of HfO₂, less this stack's. The blank's layer has as many cations as this one. What HSE06 adds to the blank is taken from a blank with eight. No cell was tested for whether bonds still join the silica to the hafnia.", "check_against_measurements": "At this dose the method failed its check. With La, Al and Y, mean shifts from the blank were 0.165 V off, where predicting no shift gives 0.166, though the three came out in the measured order. From the stack with no layer, which wasn't the check's zero, they were 0.05 V off. The measured values were interpolated or scaled from other doses, and the other elements and quantities are unchecked at this one. No measured shift was compared for Li.", "limits": "There is no silicon channel, gate metal or fixed charge, and the layer was put at the interface by hand. The potentials have no explicit long-range electrostatics. PET-MAD's energies favour large dipoles more than r²SCAN's do, so it probably exaggerates differences between layers. The slab's free faces can set its gap. The melt's height is fixed by an assumed volume for each oxide, which the added thickness mostly repeats.", "note": "This is one small glass. Its step scatters from glass to glass by 0.6 to 1.2 V, depending on the layer, so only the mean of many is a prediction. A state's shares are as the DFT code divides it among the atoms, and another division would give other shares.", "zero_of_the_shifts": "The blank only adds HfO₂ to HfO₂, which should shift nothing, yet its vacuum step lies 0.21 ± 0.05 V from that of the stack with no layer, for an unknown cause. So the zero of these shifts is unsure by about that much, and those from the blank were mostly more negative than the measured ones.", "threshold_shift_of_all_cells_V": {"mean": -0.721, "standard_error": 0.085, "cells": 127, "mean_from_the_stack_with_no_layer": -0.509}, "r2SCAN": {"vacuum_step_hafnia_less_silica_eV": 0.789, "slab_gap_eV": 3.231, "highest_filled_state_shares": {"Si": 0.0, "O": 0.94, "Hf": 0.04, "Li": 0.01}, "lowest_empty_state_shares": {"Si": 0.29, "O": 0.66, "Hf": 0.0, "Li": 0.04}, "threshold_shift_V": -1.478, "largest_force_left_eV_per_angstrom": 0.069, "dopants": {"Li": {"effective_coordination_number": 3.06, "oxygen_bond_angstrom": 1.952, "share_of_its_oxygens_on_Si": 0.69, "share_of_its_oxygens_on_Hf": 0.54}}, "Si_O_Si_bridges": 43, "oxygens_on_one_Si": 10, "O_O_bonds": 0}, "structure_from_the_learned_potentials": {"cell_angstrom": [10.5, 10.5, 27.0], "elements": "Si O O O O O O O O O Si O Si O O Si Si Si O O O O Si O O O O O Si O O Si O O O Si Si O O O O O O O O Si O Si O O Si Si Si O Si Si Si Si O O Si O O Si O O O Si O O Si O O O Hf Hf Hf O O Hf Hf O O O O Hf O O O Hf O O Hf O O O Hf O O Hf Hf Hf O Hf O O O O Hf O Hf O O O Hf Hf O O O O Hf O Hf O Hf O O O O Hf O O O O O O O Hf O O O O Hf Hf Li Li O Li Li O", "tags": "101111111000101100001001001001001111110001001000101111111000110011000111211211111111222211121212121221211221222221112122212122121222112111211222111111", "positions_angstrom": [[5.638, 4.789, 12.276], [1.604, 3.578, 8.645], [9.028, 1.547, 9.78], [0.398, 2.861, 11.02], [7.23, 5.098, 11.977], [8.095, 9.623, 9.803], [7.759, 10.024, 12.412], [4.997, 5.285, 10.858], [5.629, 9.594, 10.686], [5.848, 6.997, 9.008], [1.526, 3.075, 7.112], [8.261, 9.441, 5.381], [9.315, 9.934, 12.973], [1.726, 1.472, 7.047], [9.543, 6.212, 11.973], [0.088, 7.158, 12.78], [8.939, 3.014, 6.027], [4.393, 4.19, 7.054], [9.164, 0.213, 7.504], [5.529, 4.785, 5.995], [5.309, 3.167, 12.252], [5.599, 0.946, 6.209], [9.341, 0.075, 5.886], [0.222, 6.589, 14.244], [7.541, 5.536, 7.565], [2.897, 3.779, 6.448], [3.141, 1.742, 13.0], [0.413, 10.182, 5.624], [8.28, 0.438, 8.824], [1.659, 7.089, 12.23], [4.138, 5.215, 8.287], [7.196, 8.347, 6.013], [1.249, 5.292, 10.529], [7.231, 7.706, 11.566], [0.726, 0.254, 10.05], [10.294, 1.354, 10.808], [1.515, 9.457, 9.49], [5.079, 5.514, 13.603], [1.435, 9.415, 7.864], [3.192, 10.084, 5.976], [8.231, 4.339, 5.324], [10.089, 8.64, 12.402], [5.116, 2.912, 7.75], [6.744, 0.899, 8.539], [8.345, 6.392, 9.73], [7.1, 5.345, 6.005], [7.702, 2.66, 7.051], [7.386, 6.855, 8.509], [2.989, 9.606, 10.152], [7.171, 6.848, 5.325], [1.569, 3.936, 11.445], [4.603, 6.102, 9.554], [3.993, 2.318, 11.78], [9.954, 0.771, 12.27], [4.425, 10.282, 9.854], [8.066, 6.336, 11.353], [7.163, 9.261, 11.112], [1.708, 10.411, 6.608], [7.702, 8.119, 7.542], [9.097, 1.572, 5.235], [4.752, 9.499, 17.027], [1.715, 4.244, 12.999], [4.488, 10.1, 8.205], [6.295, 1.896, 7.348], [0.957, 7.974, 9.897], [4.325, 1.318, 10.462], [5.653, 8.899, 6.031], [4.717, 10.113, 6.596], [10.487, 3.394, 6.538], [3.016, 3.363, 10.948], [1.837, 6.823, 10.633], [3.315, 6.952, 10.018], [4.723, 6.03, 21.765], [1.318, 4.167, 16.032], [1.981, 2.705, 14.463], [6.162, 9.533, 20.238], [10.361, 2.788, 16.617], [4.421, 0.439, 16.361], [4.387, 8.136, 16.23], [7.891, 0.926, 17.617], [2.81, 7.472, 17.512], [6.998, 1.419, 15.887], [6.362, 2.512, 18.119], [3.695, 3.431, 15.475], [2.282, 6.032, 21.714], [0.912, 2.532, 20.233], [9.974, 9.532, 21.764], [5.047, 0.783, 19.947], [3.774, 2.518, 17.858], [5.242, 2.39, 16.366], [6.17, 9.465, 17.845], [10.296, 7.782, 19.95], [7.537, 7.745, 17.447], [5.048, 7.781, 19.951], [3.508, 9.434, 18.088], [10.298, 4.283, 19.949], [10.241, 9.403, 16.529], [2.282, 2.532, 21.706], [2.87, 6.13, 15.685], [8.828, 4.28, 21.342], [6.165, 2.532, 20.243], [7.593, 4.243, 17.629], [9.974, 6.031, 21.764], [4.997, 5.981, 15.637], [4.098, 5.797, 17.741], [5.047, 4.281, 19.95], [2.323, 0.78, 19.751], [10.443, 2.577, 14.601], [0.913, 6.033, 20.238], [2.282, 9.536, 21.711], [3.575, 4.279, 21.339], [7.532, 2.534, 21.72], [7.575, 4.277, 19.758], [9.625, 0.896, 16.543], [2.759, 4.27, 17.516], [0.354, 6.106, 16.163], [7.575, 0.787, 19.758], [8.854, 2.662, 18.032], [7.574, 7.782, 19.757], [4.722, 9.531, 21.762], [3.576, 0.78, 21.336], [1.346, 5.951, 18.029], [6.162, 6.03, 20.24], [1.774, 1.274, 15.894], [3.576, 7.78, 21.34], [7.532, 9.535, 21.711], [6.628, 7.123, 15.823], [2.325, 4.283, 19.752], [0.963, 9.923, 18.061], [8.827, 7.781, 21.341], [9.976, 2.53, 21.762], [10.296, 0.781, 19.946], [9.318, 4.696, 16.614], [1.29, 8.037, 16.317], [4.723, 2.529, 21.765], [1.227, 2.56, 18.132], [8.624, 9.505, 17.735], [2.534, 0.818, 17.664], [7.532, 6.033, 21.713], [9.451, 9.897, 14.552], [6.852, 6.018, 18.213], [2.325, 7.781, 19.756], [0.912, 9.532, 20.237], [8.828, 0.781, 21.341], [8.903, 1.28, 14.807], [2.333, 5.935, 13.852], [6.134, 4.291, 16.174], [3.182, 2.764, 9.232], [0.086, 4.328, 9.287], [9.37, 7.419, 16.693]]}, "structure_after_r2SCAN": {"cell_angstrom": [10.5, 10.5, 27.0], "elements": "Si O O O O O O O O O Si O Si O O Si Si Si O O O O Si O O O O O Si O O Si O O O Si Si O O O O O O O O Si O Si O O Si Si Si O Si Si Si Si O O Si O O Si O O O Si O O Si O O O Hf Hf Hf O O Hf Hf O O O O Hf O O O Hf O O Hf O O O Hf O O Hf Hf Hf O Hf O O O O Hf O Hf O O O Hf Hf O O O O Hf O Hf O Hf O O O O Hf O O O O O O O Hf O O O O Hf Hf Li Li O Li Li O", "tags": "101111111000101100001001001001001111110001001000101111111000110011000111211211111111222211121212121221211221222221112122212122121222112111211222111111", "positions_angstrom": [[5.634, 4.894, 12.262], [1.604, 3.578, 8.645], [9.02, 1.598, 9.722], [0.393, 2.958, 10.948], [7.226, 5.147, 11.911], [8.103, 9.637, 9.8], [7.744, 10.112, 12.384], [4.923, 5.401, 10.882], [5.622, 9.63, 10.679], [5.848, 6.997, 9.008], [1.526, 3.075, 7.112], [8.261, 9.441, 5.381], [9.304, 10.05, 12.931], [1.726, 1.472, 7.047], [9.561, 6.301, 11.947], [0.107, 7.278, 12.718], [8.939, 3.014, 6.027], [4.393, 4.19, 7.054], [9.164, 0.213, 7.504], [5.529, 4.785, 5.995], [5.3, 3.269, 12.214], [5.599, 0.946, 6.209], [9.341, 0.075, 5.886], [0.275, 6.753, 14.181], [7.541, 5.536, 7.565], [2.897, 3.779, 6.448], [3.107, 1.847, 12.92], [0.413, 10.182, 5.624], [8.28, 0.438, 8.824], [1.671, 7.188, 12.145], [4.138, 5.215, 8.287], [7.196, 8.347, 6.013], [1.245, 5.369, 10.428], [7.235, 7.758, 11.558], [0.735, 0.361, 9.98], [10.292, 1.449, 10.747], [1.498, 9.525, 9.488], [5.128, 5.673, 13.562], [1.435, 9.415, 7.864], [3.192, 10.084, 5.976], [8.231, 4.339, 5.324], [10.079, 8.755, 12.357], [5.116, 2.912, 7.75], [6.744, 0.899, 8.539], [8.359, 6.434, 9.719], [7.1, 5.345, 6.005], [7.702, 2.66, 7.051], [7.386, 6.855, 8.509], [2.972, 9.678, 10.152], [7.171, 6.848, 5.325], [1.589, 4.027, 11.353], [4.57, 6.149, 9.534], [3.995, 2.409, 11.731], [9.946, 0.869, 12.198], [4.421, 10.327, 9.856], [8.078, 6.396, 11.344], [7.156, 9.309, 11.114], [1.708, 10.411, 6.608], [7.702, 8.119, 7.542], [9.097, 1.572, 5.235], [4.804, 9.788, 16.892], [1.755, 4.391, 12.884], [4.488, 10.1, 8.205], [6.295, 1.896, 7.348], [0.902, 8.06, 9.876], [4.343, 1.381, 10.422], [5.653, 8.899, 6.031], [4.717, 10.113, 6.596], [10.487, 3.394, 6.538], [3.028, 3.432, 10.859], [1.813, 6.901, 10.557], [3.269, 7.034, 9.884], [4.782, 6.33, 21.642], [1.345, 4.426, 15.904], [1.994, 2.884, 14.394], [6.221, 9.833, 20.115], [10.374, 3.071, 16.524], [4.47, 0.722, 16.23], [4.43, 8.42, 16.108], [7.932, 1.205, 17.504], [2.861, 7.76, 17.412], [7.05, 1.704, 15.754], [6.41, 2.79, 17.99], [3.701, 3.616, 15.339], [2.34, 6.332, 21.59], [0.97, 2.832, 20.11], [10.033, 9.831, 21.642], [5.106, 1.082, 19.824], [3.837, 2.81, 17.742], [5.294, 2.67, 16.237], [6.227, 9.773, 17.701], [10.355, 8.082, 19.827], [7.585, 8.055, 17.34], [5.107, 8.081, 19.828], [3.584, 9.722, 17.976], [10.356, 4.582, 19.826], [10.304, 9.689, 16.465], [2.34, 2.832, 21.583], [2.949, 6.369, 15.606], [8.886, 4.58, 21.219], [6.224, 2.831, 20.12], [7.62, 4.527, 17.528], [10.033, 6.331, 21.641], [5.076, 6.301, 15.583], [4.161, 6.087, 17.646], [5.106, 4.58, 19.827], [2.382, 1.079, 19.628], [10.464, 2.806, 14.501], [0.971, 6.332, 20.116], [2.34, 9.835, 21.588], [3.634, 4.579, 21.216], [7.591, 2.834, 21.598], [7.634, 4.577, 19.635], [9.666, 1.173, 16.438], [2.807, 4.55, 17.391], [0.364, 6.371, 16.115], [7.634, 1.087, 19.635], [8.888, 2.946, 17.928], [7.633, 8.081, 19.634], [4.781, 9.831, 21.639], [3.634, 1.08, 21.213], [1.404, 6.226, 17.919], [6.22, 6.33, 20.117], [1.797, 1.445, 15.785], [3.635, 8.08, 21.217], [7.591, 9.835, 21.588], [6.7, 7.46, 15.691], [2.384, 4.583, 19.629], [1.04, 10.206, 17.962], [8.885, 8.081, 21.218], [10.034, 2.83, 21.639], [10.355, 1.081, 19.824], [9.338, 4.98, 16.517], [1.334, 8.295, 16.216], [4.782, 2.829, 21.642], [1.286, 2.851, 17.994], [8.691, 9.797, 17.662], [2.603, 1.103, 17.558], [7.591, 6.332, 21.59], [9.455, 10.091, 14.498], [6.889, 6.318, 18.069], [2.383, 8.081, 19.633], [0.971, 9.832, 20.114], [8.886, 1.081, 21.218], [8.939, 1.535, 14.696], [2.361, 6.062, 13.816], [6.151, 4.577, 16.079], [3.192, 2.74, 9.202], [0.076, 4.338, 9.271], [9.418, 7.711, 16.607]]}, "run_times": ["melt and quench of 2 cells with the learned potential PET-MAD, 64 runs (150 atoms): 2,123 to 4,184 s each on 4 vCPUs (AMD EPYC, Intel Xeon).", "r²SCAN relaxation, 127 runs (150 atoms): 63 to 584 s each on 16 vCPUs (AMD EPYC, Intel Xeon).", "HSE06 single point, 4 runs (150 atoms): 293 to 664 s each on 16 vCPUs (AMD EPYC)."]}